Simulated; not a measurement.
{"fragment": "CH2CHCH2", "formula": "C3H5", "face": "Ru(0001)", "about": "Part of a network of reactions for the thermal atomic layer deposition of Ru on itself. The slab was cut from the crystal at rev-vdW-DF2's lattice (a = 2.711, c = 4.276 Å), and is 6.4 Å thick, with its lowest 50% of atoms held. In rev-vdW-DF2's tests of this slab with Cl, CO and an adatom, a finer k-mesh than the energies' moved an energy of adsorption by up to 0.01 eV (0.5%), a wider cell (where the site was the same) by 0.01 eV (0.6%), and more held layers by 0.07 eV (3.3%), where the percentages are of those energies' mean size.", "method": "Plane-wave PAW DFT. rev-vdW-DF2 made the structures and vibrations, from starts that learned potentials proposed, and r²SCAN+rVV10, optB88-vdW and RPBE are single points on those structures. optB88-vdW is close kin to rev-vdW-DF2, so their agreement shows little, and RPBE has no dispersion, so it binds large fragments too weakly. A star marks what is adsorbed. Each fragment is alone in its cell on a clean face, where a film that grows is crowded and rough. Energies are electronic, with no zero-point energy unless they say so. The slab is Ru64, with its lowest 32 atoms held, in a cell of 1.02 nm² by 22.5 Å, with a dipole correction. Its k-mesh is 2×2 shifted for structures and 3×3 shifted for energies, which are extrapolated from a Gaussian smearing of 0.2 eV. Each energy had a search for lower electronic states. rev-vdW-DF2's also tested for a magnet, and the other methods have spin only where it found one. Free molecules and solids were relaxed in rev-vdW-DF2 too, in cells and meshes of their own, and each method has one cutoff for them and the slab. Atoms count as bonded within 1.22 times the sum of their covalent radii plus 0.1 Å, and hollows of different stacking aren't told apart. Wavenumbers are with the slab held still, so by the reduced mass the stretch of a bond to one of its atoms is too low, by up to about half where that atom is much the lighter.", "search": "The learned potential PET-MAD relaxed 112 starts, which were made by docking it at random sites. It then tried 64 changes to the lowest. Another learned potential relaxed 144 more starts. DFT relaxed 5 of the proposed structures.", "known_errors": ["Against 9 binding energies of H, O and small molecules on Ru, Rh and Ir, derived from measurements, the mean absolute error was 0.33 eV (29% of the mean size) in rev-vdW-DF2, 0.49 (43%) in r²SCAN+rVV10, 0.33 (29%) in optB88-vdW and 0.29 (25%) in RPBE. In rev-vdW-DF2, all of them were too strong. RPBE's error is mostly that of NH₃ and two alkanes, which it binds too weakly or not at all. In rev-vdW-DF2, 7 differences between them of over 0.2 eV (0.61 on average) were 25% off, and 100% had the right sign. So rev-vdW-DF2 missed our pass mark (0.2 eV and 25%, with differences under 50% off and 85% right in sign). Trends between faces are barely tested. No measured case had a halogen, a precursor or a large ligand, or was on Mo or a compound.", "A random 75 early fragments were searched again, about three times as hard and from another seed. In rev-vdW-DF2 that found a state over 0.1 eV lower (3% of a mean formation energy) in 6 of them, by at most 0.8 eV. The larger ones among them had had about 50 to 65 starts on PET-MAD, where later ones have 112."], "first_starts_that_became_something_else_on_PET-MAD": {"cyclo[CH2CH2CH]*": 4}, "formation_energy_eV": {"reaction": "3 CH4(g) → CH2CHCH2* + 3.5 H2(g)", "rev-vdW-DF2": 1.61, "r²SCAN+rVV10": 1.69, "optB88-vdW": 1.79, "RPBE": 3.05, "range": "1.44 eV, 71% of their mean size (0.18 eV without RPBE)", "signs": "agree"}, "in_rev-vdW-DF2": {"bonded": "C to 3 Ru (×2); C to 1 Ru", "bonds_to_the_slab_Å": {"C1–Ru(s)": [2.34, 2.36, 2.48], "C4–Ru(s)": [2.13], "C6–Ru(s)": [2.34, 2.36, 2.48]}, "own_bonds_Å": {"C1–H2": 1.11, "C1–H3": 1.14, "C1–C4": 1.45, "C4–H5": 1.09, "C4–C6": 1.45, "C6–H7": 1.11, "C6–H8": 1.14}, "bader_charge_e": -0.41, "bader_charges_e": {"C1": -0.26, "H2": 0.05, "H3": 0.02, "C4": -0.1, "H5": 0.06, "C6": -0.26, "H7": 0.05, "H8": 0.02}, "work_function_eV": {"clean": 5.3, "with_it": 4.55}, "d_band_centre_of_the_bonded_atoms_when_clean_eV": -1.46, "largest_move_of_a_slab_atom_Å": 0.06, "wavenumbers_cm-1": "111 147 208 286 287 456 497 632 666 799 932 936 995 1050 1111 1120 1286 1322 1342 2495 2501 2891 2894 3063", "poses_and_their_eV_above_it_on_the_structures_mesh": [["C to 3 Ru (×2); C to 1 Ru", 0.0], ["C to 1 Ru (×2); C to 2 Ru", 0.0], ["C to 1 Ru (×2); C to 2 Ru", 0.04], ["C to 2 Ru; H to 1 Ru; C to 1 Ru (×2)", 0.07], ["C to 3 Ru (×2); H to 1 Ru (×2); C to 1 Ru", 0.08]], "structure_Å": "C1 0.00 0.00 1.83; H2 -0.06 -1.00 2.29; H3 -0.98 0.56 2.02; C4 1.19 0.76 2.15; H5 1.98 0.30 2.75; C6 1.26 2.17 1.82; H7 2.10 2.73 2.29; H8 0.29 2.75 2.02; Ru(s) 1.40 0.64 0.04; Ru(s) -1.36 0.62 0.03; Ru(s) 0.01 -1.71 0.03; Ru(s) 0.04 3.05 0.03; Ru(s) 2.74 3.02 0.03"}, "run_times": ["a search for a fragment's poses with the learned potential PET-MAD (72 atoms): 313 s on 16 vCPUs (AMD EPYC).", "relaxations with a learned potential, and not DFT (72 atoms): 12 s on one shared H100.", "rev-vdW-DF2 relaxation of a slab, 6 runs (64 to 72 atoms): 29 to 191 s each on 16 vCPUs (AMD EPYC, Intel Xeon).", "rev-vdW-DF2 single point on a slab, with a search for lower electronic states, 4 runs (64 to 72 atoms): 16 to 522 s each on 16 vCPUs (AMD EPYC, Intel Xeon).", "r²SCAN+rVV10 single point on a slab, with a search for lower electronic states, 2 runs (64 to 72 atoms): 115 to 130 s each on 16 vCPUs (AMD EPYC).", "optB88-vdW single point on a slab, with a search for lower electronic states, 2 runs (64 to 72 atoms): 32 to 97 s each on 16 vCPUs (AMD EPYC, Intel Xeon).", "RPBE single point on a slab, with a search for lower electronic states, 2 runs (64 to 72 atoms): 24 to 40 s each on 16 vCPUs (AMD EPYC).", "rev-vdW-DF2 force constants of an adsorbate by finite differences in the DFT code, 2 runs (72 atoms): 350 to 379 s each on 16 vCPUs (AMD EPYC, Intel Xeon)."]}